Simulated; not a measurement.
{"formula": "TiPt3", "space_group": "Pm-3m", "property": "surface energy and work function", "of": {"face": "(1 0 0)", "terminations": ["TiPt, with 2 Pt at 1.96 Å beneath it as cut", "2 Pt, with TiPt at 1.96 Å beneath it as cut"]}, "method": {"name": "r²SCAN on a slab", "program": "dft", "known_error": "In our r²SCAN tests, work functions were 0.2 eV too low on average and up to 0.7 (37 faces of 16 crystals), and five elements' mean surface energies within 21% of measurement; compounds' are untested."}, "notes": ["The surface stress is rough: in our test on one face of a metal, it went from 0.8 to 1.9 N/m with the mesh and the thickness.", "The cut breaks 26.0 Pt–Pt (2.77 Å) and 26.0 Ti–Pt (2.77 Å) bonds per nm², for the two new faces together.", "The slab's two sides differ, so its energy and stress are their means, and any pair of numbers is in the order of the terminations.", "The slab is bare and stoichiometric. A learned potential (PET-OMat) chose its cut and starting positions, from which r²SCAN relaxed it, with its middle held. A reconstruction may have been missed, and no other thickness was tried.", "The values leave out spin–orbit coupling."], "structure": {"cell": {"a": 3.921}, "sites": [["Ti", "1a", 0, 0, 0], ["Pt", "3c", 0, 0.5, 0.5]], "relaxed_in": "r²SCAN", "starting_structure": "a measured one from the Crystallography Open Database", "slab": {"atoms": 16, "thickness_A": 15.7, "surface_cell": {"a": 3.92, "b": 3.92, "gamma": 90.0}}}, "values": {"mean_surface_energy_J_per_m2": 2.34, "work_function_eV": [4.91, 5.03], "mean_tensile_surface_stress_averaged_over_directions_N_per_m": 3.2, "outer_atoms_move_out_from_slab_middle_A": [{"Ti": 0.0, "Pt": -0.04}, {"Pt": -0.09}]}, "measured": ["The measured work function is 5.02 eV, for the clean (111) face, by ultraviolet photoelectron spectroscopy, on a single crystal (Moors et al., AVS 56th International Symposium & Exhibition, 2009).", "A measured value depends on the face, and on how clean and flat the surface was."], "ground_state": {"method": "r²SCAN", "program": "dft", "energy_above_hull_meV_per_atom": 0, "magnetic_order": "none"}, "notes_on_the_results": {"notes": ["Another cut of this face gives 2.31 J/m²."]}, "run_times": {"this_property": ["The learned potential PET-OMat, first guess at the structure, which DFT may not use (4 atoms): 13 s on 4 vCPUs (AMD EPYC).", "The learned potential PET-OMat, screening and relaxations of candidate slabs, 3 runs (at most 112 atoms): from 26 s (1 face) to 72 s (8 faces) on 16 vCPUs (AMD EPYC), summing to 2.2 min.", "r²SCAN relaxation in a fixed cell, 6 runs (cell with vacuum): from 46 s (28 atoms, 49 k-points, 4 steps) to 5.2 min (48 atoms, 35 k-points, 4 steps) on 16 vCPUs, summing to 17 min.", "r²SCAN single point, 5 runs (cell with vacuum): from 17 s (28 atoms, 100 k-points) to 2.7 min (48 atoms, 70 k-points) on 16 vCPUs (AMD EPYC), summing to 7.6 min.", "r²SCAN single point, 6 runs: from 20 s (4 atoms, 3,332 k-points) to 2.2 min (16 atoms, 196 k-points, cell with vacuum) on 4 vCPUs (AMD EPYC), summing to 6.9 min.", "Together these used 7.5 vCPU-hours.", "These runs were for 6 cuts of its faces together."]}}